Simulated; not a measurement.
{"formula": "C2H6Ag2N12", "space_group": "C2/c", "property": "electric field gradients and quadrupole couplings", "method": {"name": "r²SCAN+rVV10", "program": "dft", "known_error": "In our tests on 74 crystals, 83 quadrupole couplings of various elements lay typically 10% from the measured ones, and within 25% four times in five, though small ones can be far off."}, "notes": ["The gradients are for atoms at rest. Vzz is the tensor's principal value of largest size. A coupling is the size of eQVzz/h, for the isotope's tabulated quadrupole moment Q (Stone, IAEA, INDC(NDS)-0833, 2021). A site's number counts its element's sites in the structure's order.", "Our tests had no ²H, and no ¹⁴N in a molecule. Where water or a CH₃, NH₃ or NH₄ group turns, a measured coupling is an average, and can be far smaller."], "caution": "Some of these results are doubtful; see the notes after them.", "structure": {"cell": {"a": 18.107, "b": 3.418, "c": 14.338, "beta": 91.15}, "sites": [["Ag", "8f", 0.1671, 0.0783, 0.3429], ["C", "8f", 0.1783, 0.4224, 0.5662], ["N", "8f", 0.0555, 0.1443, 0.8781], ["N", "8f", 0.0904, 0.4069, 0.1516], ["N", "8f", 0.1047, 0.4598, 0.567], ["N", "8f", 0.1534, 0.3577, 0.1991], ["N", "8f", 0.2097, 0.4609, 0.1471], ["N", "8f", 0.2166, 0.3003, 0.4899], ["H", "8f", 0.0139, 0.0561, 0.3804], ["H", "8f", 0.0376, 0.3469, 0.831], ["H", "8f", 0.0581, 0.28, 0.9414]], "relaxed_in": "r²SCAN+rVV10", "starting_structure": "a measured one from the Crystallography Open Database"}, "values": {"sites": {"Ag": {"Vzz_1e21_V_per_m2": 12.1, "asymmetry": 0.77}, "C": {"Vzz_1e21_V_per_m2": -0.71, "asymmetry": 0.75}, "N1": {"Vzz_1e21_V_per_m2": -5.22, "asymmetry": 0.11, "Vzz_axis": "at 68° to the line to its nearest atom, an H", "isotope": "14N", "quadrupole_coupling_size_MHz": 2.58, "highest_NQR_line_MHz": 2.01}, "N2": {"Vzz_1e21_V_per_m2": -8.82, "asymmetry": 0.53, "Vzz_axis": "at 54° to its shortest bond (to N)", "isotope": "14N", "quadrupole_coupling_size_MHz": 4.36, "highest_NQR_line_MHz": 3.85}, "N3": {"Vzz_1e21_V_per_m2": -8.29, "asymmetry": 0.35, "Vzz_axis": "at 63° to its shortest bond (to N)", "isotope": "14N", "quadrupole_coupling_size_MHz": 4.1, "highest_NQR_line_MHz": 3.43}, "N4": {"Vzz_1e21_V_per_m2": -7.02, "asymmetry": 0.82, "Vzz_axis": "at 53° to its shortest bond (to N)", "isotope": "14N", "quadrupole_coupling_size_MHz": 3.47, "highest_NQR_line_MHz": 3.31}, "N5": {"Vzz_1e21_V_per_m2": -6.69, "asymmetry": 0.63, "Vzz_axis": "at 65° to its shortest bond (to N)", "isotope": "14N", "quadrupole_coupling_size_MHz": 3.31, "highest_NQR_line_MHz": 3.01}, "N6": {"Vzz_1e21_V_per_m2": -8.57, "asymmetry": 0.06, "Vzz_axis": "at 63° to its shortest bond (to N)", "isotope": "14N", "quadrupole_coupling_size_MHz": 4.23, "highest_NQR_line_MHz": 3.24}, "H1": {"Vzz_1e21_V_per_m2": 3.45, "asymmetry": 0.07, "isotope": "2H", "quadrupole_coupling_size_MHz": 0.238, "highest_NQR_line_MHz": 0.183}, "H2": {"Vzz_1e21_V_per_m2": 3.61, "asymmetry": 0.1, "isotope": "2H", "quadrupole_coupling_size_MHz": 0.25, "highest_NQR_line_MHz": 0.193}, "H3": {"Vzz_1e21_V_per_m2": 3.31, "asymmetry": 0.09, "isotope": "2H", "quadrupole_coupling_size_MHz": 0.228, "highest_NQR_line_MHz": 0.177}}}, "ground_state": {"method": "r²SCAN+rVV10", "program": "dft", "energy_above_hull_meV_per_atom": 296, "magnetic_order": "none"}, "notes_on_the_results": {"notes": ["By Löwdin's projections, N2's p orbital along the axis of Vzz holds 1.48 electrons, and the two across it 1.07 each on average; N3's p orbital along the axis of Vzz holds 1.54 electrons, and the two across it 1.12 each on average; N6's p orbital along the axis of Vzz holds 1.53 electrons, and the two across it 1.11 each on average. These counts move charge from anions to cations, so they compare only between sites with like neighbours, and to about 0.03 electron. In our tests such counts followed large changes of a gradient, but not always those of about 10%.", "Where the asymmetry is near 1, Vzz's sign and axis say little.", "The remaining notes are on the crystal's structure and ground state.", "Its volume ends 8% smaller than in the measured structure from which it began. The calculation leaves out thermal and zero-point expansion.", "At its size, the gap in r²SCAN+rVV10 is typically 20 to 40% too narrow, by our tests, and can be under half the real one."]}, "run_times": {"this_property": ["r²SCAN+rVV10 single point with electric field gradients (44 atoms, 135 k-points): 21 s on 16 vCPUs (AMD EPYC).", "r²SCAN+rVV10 single point (44 atoms, 135 k-points): 33 s on 16 vCPUs (AMD EPYC).", "Together these used 14 vCPU-minutes."]}}